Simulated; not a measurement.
{"formula": "MnCuAuGa", "space_group": "F-43m", "property": "plasma frequency and Fermi velocity", "method": {"name": "r²SCAN", "program": "The DFT code and BoltzTraP2 26.3.1", "known_error": "In our tests on 28 metals, its plasma frequencies missed the measured ones by 13% in the median and were mostly too high, most of all in the magnets Fe and FeSn, at 1.7 and 2.6 times the measured."}, "notes": ["BoltzTraP2 interpolated the bands from 120 irreducible k-points. The sums over the Fermi surface are at 300 K, without spin–orbit coupling. The plasma frequency is Drude's, unscreened. All electrons are taken to have one mean free path λ, which isn't calculated. Correlations that make electrons heavier are left out.", "These are the figures of the magnetic order that is given, and can change much with that order.", "The remaining notes are on the crystal's structure and ground state.", "r²SCAN can give a metal moments that are too large, or that the real one lacks, and can choose the wrong order."], "structure": {"cell": {"a": 6.184}, "sites": [["Mn", "4a", 0, 0, 0], ["Cu", "4c", 0.25, 0.25, 0.25], ["Au", "4d", 0.75, 0.75, 0.75], ["Ga", "4b", 0.5, 0.5, 0.5]], "relaxed_in": "r²SCAN", "starting_structure": "a calculated one from the Open Quantum Materials Database"}, "values": {"plasma_frequency_eV": 6.95, "rms_fermi_velocity_1e5_m_per_s": 8.99, "resistivity_times_mean_free_path_1e-16_ohm_m2": 9.98, "spin_polarisation_of_current_percent": 49}, "ground_state": {"method": "r²SCAN", "program": "dft", "energy_above_hull_meV_per_atom": 77, "magnetic_order": "ferromagnetic"}, "notes_on_the_results": {"notes": ["The mean plasma frequency is 6.00 eV for the majority spin and 3.52 eV for the minority spin, which add in squares. In these sums the two spins have 0.13 and 0.20 states per eV and atom, with root-mean-square velocities of 12.3 and 5.86 × 10⁵ m/s. With one relaxation time, the current's spin polarisation is 49%, in favour of the majority spin."]}, "run_times": {"this_property": ["r²SCAN single point with band energies, 2 runs (4 atoms, 16×16×16 k-mesh, spin-polarised): 23 s (bands at 56 k-points) and 26 s (bands at 120 k-points) on 4 vCPUs (Intel Xeon).", "r²SCAN single point with band energies (4 atoms, 16×16×16 k-mesh, bands at 320 k-points, spin-polarised): 13 s on 16 vCPUs (AMD EPYC).", "BoltzTraP2, band interpolation and Boltzmann transport, 2 runs (4 atoms, 7 bands): 13 s (56 irreducible k-points) and 13 s (120 irreducible k-points) on 4 vCPUs (AMD EPYC).", "Together these used 8.5 vCPU-minutes."]}}